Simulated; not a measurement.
{"formula": "MnSnO4", "space_group": "I4_1md", "property": "magnetic ground state among collinear orders", "method": {"name": "r²SCAN+U (U = 1.7 eV on Mn)", "program": "dft", "known_error": "On oxides and halides with a U in our tests, it told rightly whether a magnet has a net moment or is an antiferromagnet in 158 of 184, missed measured ordered moments by 0.3 μB on average, and gave an order to 10 of 11 that really have none. Its competing phases and elements may have used any of our builds. Put on one zero, their energies agreed within 0.13 meV per atom in nine of ten, but about one magnetic run in fifty ended in another state."}, "notes": ["The moments are spins alone, and a site's is that within a sphere whose radius is about 0.4 of its atom's shortest bond.", "The values with spin–orbit coupling rest on a further run, with no atom moved and the spins started along c. All the others leave it out.", "In our tests on oxides, the gap in r²SCAN with a U missed measured ones by 0.5 eV on average, and was about as often too wide as too narrow."], "caution": "Some of these results are doubtful; see the notes after them.", "structure": {"cell": {"a": 6.478, "c": 6.119}, "sites": [["Mn", "4a", 0, 0, 0], ["Sn", "4a", 0, 0, 0.4963], ["O", "8b", 0, 0.303, 0.0107], ["O", "8b", 0, 0.3102, 0.4804]], "relaxed_in": "r²SCAN+U (U = 1.7 eV on Mn)", "starting_structure": "a calculated one from the Alexandria database"}, "values": {"magnetic_order": "antiferromagnetic", "kind_of_order_is_decided_in_this_method": true, "net_moment_μB_per_formula_unit": 0.0, "site_moments_μB": {"Mn": [2.61, -2.61]}, "with_spin_orbit": {"sizes_of_spin_moments_μB": {"Mn": 2.61}}, "without_it_on_the_same_k_points": {"sizes_of_spin_moments_μB": {"Mn": 2.61}}, "list_of_orders": [{"order": "the ground state's order (spins opposed in 3/4 of the Mn–Mn pairs at 3.58 Å and half at 5.51 Å)", "energy_meV_per_magnetic_atom": -6.3}, {"order": "spins opposed in half of the Mn–Mn pairs at 3.58 Å and half at 5.51 Å", "energy_meV_per_magnetic_atom": -3.5}, {"order": "spins opposed in all of the Mn–Mn pairs at 3.58 Å and none at 5.51 Å", "energy_meV_per_magnetic_atom": -3.4}, {"order": "spins opposed in half of the Mn–Mn pairs at 3.58 Å and all at 5.51 Å", "energy_meV_per_magnetic_atom": -2.7}, {"order": "parallel spins", "energy_meV_per_magnetic_atom": 0}]}, "ground_state": {"method": "r²SCAN+U", "program": "dft", "energy_above_hull_meV_per_atom": 65}, "notes_on_the_results": {"notes": ["By their coarse meshes of k-points, the list's energies can be several meV off.", "The crystal lies 65 meV per atom above another structure of this formula, one from our own calculations in space group Pbcn.", "Spins are opposed in 3/4 of the Mn–Mn pairs at 3.58 Å. The spins form (101) layers 1.1 to 3.3 Å apart, two up and two down.", "This is the lowest state found from seven collinear starts. The list's distances and energies, per Mn, are from rougher runs with fewer k-points, on the structure relaxed from parallel spins. With the two compared states relaxed and with the full k-points, this state lies 6.7 meV per Mn below parallel spins. The list leaves out further states, from +0.3 up."]}}